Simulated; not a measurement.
{"formula": "Ag3ZrF8", "space_group": "Pm-3m", "property": "Bader charges", "method": {"name": "r²SCAN, with Bader's analysis of the density", "program": "our DFT code", "known_error": "In our tests on over 100 crystals, our DFT code's and VASP's mean charges of an element differed by 0.01 e in the median, and by about 0.3 e at most, in perchlorates, where our DFT code's match a calculation with all the electrons."}, "notes": ["A Bader charge is not an oxidation state: in a salt it's usually smaller, and in an alloy it also counts how the atoms share the space.", "Our own script averages the atoms' charges, and gives any maximum of the density on a bond between two like atoms of a non-metal or metalloid to those atoms.", "Electrons between the atoms, as in an electride, count as an atom's unless the density has a maximum there.", "The remaining notes are on the crystal's structure and ground state.", "Without a U, r²SCAN can turn an insulating oxide or halide with moments into a metal.", "r²SCAN can give a metal moments that are too large, or that the real one lacks, and can choose the wrong order."], "caution": "The crystal's structure or ground state is in some doubt; see the notes after the results.", "values": {"mean_charges_e": {"Ag": 1.02, "Zr": 2.9, "F": -0.75}, "mean_basin_volumes_Å3": {"Ag": 17.0, "Zr": 9.7, "F": 12.6}}, "structure": {"cell": {"a": 5.447}, "sites": [["Ag", "3c", 0, 0.5, 0.5], ["Zr", "1a", 0, 0, 0], ["F", "8g", 0.2268, 0.2268, 0.2268]], "relaxed_in": "r²SCAN", "starting_structure": "a calculated one from the Alexandria database"}, "ground_state": {"method": "r²SCAN", "program": "our DFT code", "energy_above_hull_meV_per_atom": 58, "magnetic_order": "ferromagnetic"}, "notes_on_the_results": {"notes": ["The remaining notes are on the crystal's structure and ground state.", "The Ag ions lie on a symmetry axis and, by a rough count from the net moment, may have their d level partly filled. Uniform strains that split it led to no clearly lower state, but no run started from a Jahn–Teller distortion that alternates from ion to ion. So r²SCAN could have missed a gap that needs such a distortion, or an order of the orbitals or charges.", "The ground state's Fermi level lies about 0.1 eV below a gap of about 3.2 eV, with 1 hole between them for every 12 atoms."]}, "run_times": {"this_property": ["Our DFT code, r²SCAN single point with Bader charges (12 atoms, 9×9×9 k-mesh, spin-polarised): 41 s on 4 vCPUs (AMD EPYC)."]}}